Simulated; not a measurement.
{"formula": "Ag3TaS4", "space_group": "P-43m", "property": "core-level shift in X-ray photoemission", "of": {"line": "Ta 4f", "reference": "tantalum, in space group 229"}, "method": {"name": "r²SCAN without spin–orbit coupling, with a core electron taken out of one atom in a supercell of 32 atoms, and the valence electrons relaxed (ΔSCF). Our own script subtracts the reference crystal's result", "program": "VASP 6.6.1, with our DFT code and pydefect 0.10.1 for a charged supercell's images", "known_error": "In our tests on 31 lines of mostly covalent crystals with a gap and no oxygen or halogen, it missed the measured shifts by 0.3 eV on average, usually too high, and by about 0.9 in diamond, AlN and ZnS, while in ionic oxides most shifts were about 1 eV too high."}, "notes": ["The hole leaves the supercell charged. The screening part includes a correction of +0.48 eV for its periodic images, with the electrons' permittivity of 4.6 that our DFT code gives in r²SCAN.", "Counted from the valence band's top, as the known error's measurements of such crystals are too, a shift tells as much of that top as of the atom's charge. Counted from the Fermi level, as most spectra are, the line would lie higher by up to that top's real distance from the conduction band. The top is r²SCAN's, whose error differs between kinds of state, so a small shift between two crystals with unlike tops may be the functional's.", "A positive shift is a higher binding energy than the reference's. The initial-state part is from the level's depth in the ground state, and the screening part is positive where the hole is screened less well than in the reference. Satellites, vibrations and surfaces are left out.", "The level's depth is from the crystal's own cell, and the screening part from two runs of the supercell with the same settings, with the hole and without. There the hole's atom is a species of its own, and the others may have softer PAW files.", "The reference was calculated at its measured structure.", "The remaining notes are on the crystal's structure and ground state.", "r²SCAN+rVV10 puts Cu's and Ag's filled d levels too high, so such a compound's gap is typically 0.6 to 1.1 eV too narrow, and can close."], "values": {"binding_energy_from_the_valence_band_top_eV": 23.99, "binding_energy_shift_eV": 2.39, "initial_state_part_eV": 1.32, "screening_part_eV": 1.07, "counted_from": "the valence band's top", "reference_counted_from": "the Fermi level"}, "structure": {"cell": {"a": 6.015}, "sites": [["Ag", "3c", 0, 0.5, 0.5], ["Ta", "1b", 0.5, 0.5, 0.5], ["S", "4e", 0.2762, 0.2762, 0.2762]], "relaxed_in": "r²SCAN+rVV10", "starting_structure": "a calculated one, made by putting other elements into a structure from the Materials Project or the Crystallography Open Database and relaxing it with the learned potential PET-OMat"}, "ground_state": {"method": "r²SCAN+rVV10", "program": "our DFT code", "energy_above_hull_meV_per_atom": 34, "magnetic_order": "none"}, "run_times": {"this_property": ["Our DFT code, r²SCAN DFPT permittivity and Born charges with their ground state (8 atoms, 5×5×5 k-mesh, further k-points of its own for the field's response): 20 s on 4 vCPUs (AMD EPYC).", "pydefect, image-charge correction: 3 s on 4 vCPUs (AMD EPYC).", "Its runs, timed or not, include those on its reference."]}}